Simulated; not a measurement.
{"formula": "LiCeUSe4", "space_group": "Imma", "property": "Bader charges", "method": {"name": "r²SCAN+rVV10, with Bader's analysis of the density", "program": "our DFT code", "known_error": "In our tests on over 100 crystals, our DFT code's and VASP's mean charges of an element differed by 0.01 e in the median, and by about 0.3 e at most, in perchlorates, where our DFT code's match a calculation with all the electrons."}, "notes": ["A Bader charge is not an oxidation state: in a salt it's usually smaller, and in an alloy it also counts how the atoms share the space.", "Our own script averages the atoms' charges, and gives any maximum of the density on a bond between two like atoms of a non-metal or metalloid to those atoms.", "The values leave out spin–orbit coupling.", "The remaining notes are on the crystal's structure and ground state.", "r²SCAN leaves the 4f electron of trivalent Ce at the Fermi level, which can make an insulator a metal. A partly filled 4f shell has several states in r²SCAN, and a calculation can end in one that is up to 0.1 eV per atom above the lowest.", "A partly filled 5f shell has several states in r²SCAN, and a calculation can end in one that is up to 0.1 eV per atom above the lowest, with another gap and another ranking of the magnetic orders.", "The ground state's moments on uranium are the spins alone, without the orbital moments that spin–orbit coupling brings. The real moments on uranium, and their order, may be quite different, or they may vanish.", "r²SCAN puts the filled 5f levels of uranium too high and the empty ones too low, so the real gap may be much wider than r²SCAN's.", "r²SCAN+rVV10 can choose the wrong magnetic order, or give one to a crystal that really has none."], "values": {"mean_charges_e": {"Li": 0.9, "Ce": 1.82, "U": 2.0, "Se": -1.18}, "mean_basin_volumes_Å3": {"Li": 4.5, "Ce": 21.2, "U": 20.9, "Se": 40.5}}, "structure": {"cell": {"a": 8.382, "b": 8.454, "c": 11.847}, "sites": [["Li", "4e", 0, 0.25, 0.6203], ["Ce", "4a", 0, 0, 0], ["U", "4c", 0.25, 0.25, 0.25], ["Se", "8h", 0, 0.0185, 0.251], ["Se", "8i", 0.2465, 0.25, 0.0118]], "relaxed_in": "r²SCAN+rVV10", "starting_structure": "a calculated one from the Alexandria database"}, "ground_state": {"method": "r²SCAN+rVV10", "program": "our DFT code", "energy_above_hull_meV_per_atom": 92, "magnetic_order": "antiferromagnetic"}, "run_times": {"this_property": ["Our DFT code, r²SCAN+rVV10 single point with Bader charges (28 atoms, 108 k-points, spin-polarised): 15 min on 16 vCPUs (Intel Xeon)."]}}